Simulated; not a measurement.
{"formula": "NiIn2TiO6", "space_group": "R3", "property": "electric field gradients and quadrupole couplings", "method": {"name": "r²SCAN+U (U = 2.4 eV on Ni and 1.4 eV on Ti)", "program": "our DFT code", "known_error": "In our tests on 74 crystals, none a known magnet or with a U, 83 quadrupole couplings lay typically 10% from the measured ones, but small ones can be far off, and in four salts with nearly degenerate d orbitals Fe's Mössbauer splittings were mostly 1.6 to 3 times too large."}, "notes": ["The gradients are for atoms at rest. Vzz is the tensor's principal value of largest size. A coupling is the size of eQVzz/h, for the isotope's tabulated quadrupole moment Q (Stone, IAEA, INDC(NDS)-0833, 2021). A site's number counts its element's sites in the structure's order.", "Spin–orbit coupling is left out, which can move the gradients at and beside In. In our tests it moved some heavy elements' by next to nothing, and Bi's in Bi₂Se₃ by over half.", "The gradient at Ni is less sure than the known error says. In our repeats of gradients over 0.3 × 10²¹ V/m² that passed our other checks, our DFT code's and VASP's sizes differed by over a quarter at 17 of 48 sites of Ni and 12 of 44 of Ir, against 4% of all others.", "The gradients are those of the magnetic state, whose order, uneven filling of the orbitals or slight distortion can give a site a gradient or an asymmetry that the structure's symmetry forbids. Where it makes a site's atoms differ, the largest is given. An NQR line leaves out the hyperfine field of that order, which would split it.", "The remaining notes are on the crystal's structure and ground state.", "In our tests on oxides of divalent Mn or Ni, the gap in r²SCAN with a U was mostly too narrow, by up to 1.8 eV.", "r²SCAN+U can choose the wrong magnetic order, or give one to a crystal that really has none."], "caution": "Some of these results are doubtful; see the notes after them.", "structure": {"cell": {"a": 5.286, "c": 14.035}, "sites": [["Ni", "3a", 0, 0, 0], ["In", "3a", 0, 0, 0.2158], ["In", "3a", 0, 0, 0.7115], ["Ti", "3a", 0, 0, 0.4989], ["O", "9b", 0.0052, 0.3776, 0.7682], ["O", "9b", 0.0259, 0.722, 0.5975]], "relaxed_in": "r²SCAN+U (U = 2.4 eV on Ni and 1.4 eV on Ti)", "starting_structure": "a calculated one from the Alexandria database"}, "values": {"sites": {"Ni": {"Vzz_1e21_V_per_m2": 0.172, "asymmetry": 0.0, "isotope": "61Ni", "quadrupole_coupling_size_MHz": 0.672, "highest_NQR_line_MHz": 0.336}, "In1": {"Vzz_1e21_V_per_m2": 10.5, "asymmetry": 0.0, "Vzz_axis": "along c", "isotope": "115In", "quadrupole_coupling_size_MHz": 197, "highest_NQR_line_MHz": 32.8}, "In2": {"Vzz_1e21_V_per_m2": 3.33, "asymmetry": 0.0, "Vzz_axis": "along c", "isotope": "115In", "quadrupole_coupling_size_MHz": 62.2, "highest_NQR_line_MHz": 10.4}, "Ti": {"Vzz_1e21_V_per_m2": 1.48, "asymmetry": 0.0, "isotope": "49Ti", "quadrupole_coupling_size_MHz": 8.85, "highest_NQR_line_MHz": 1.9}, "O1": {"Vzz_1e21_V_per_m2": 3.18, "asymmetry": 0.88, "isotope": "17O", "quadrupole_coupling_size_MHz": 1.97, "highest_NQR_line_MHz": 0.531}, "O2": {"Vzz_1e21_V_per_m2": -3.69, "asymmetry": 0.61, "isotope": "17O", "quadrupole_coupling_size_MHz": 2.28, "highest_NQR_line_MHz": 0.644}}}, "ground_state": {"method": "r²SCAN+U", "program": "our DFT code", "energy_above_hull_meV_per_atom": 48, "magnetic_order": "antiferromagnetic"}, "notes_on_the_results": {"notes": ["By Löwdin's projections, In1's p orbital along the axis of Vzz holds 0.39 electrons, and the two across it 0.41 each on average; In2's p orbital along the axis of Vzz holds 0.39 electrons, and the two across it 0.41 each on average. These counts move charge from anions to cations, so they compare only between sites with like neighbours, and to about 0.03 electron. In our tests an imbalance of under 0.2 electron followed the gradient poorly.", "Where the asymmetry is near 1, Vzz's sign and axis say little."]}, "run_times": {"this_property": ["Our DFT code, r²SCAN+U single point with electric field gradients (20 atoms, 196 k-points, spin-polarised): 27 s on 16 vCPUs (AMD EPYC).", "Our DFT code, r²SCAN+U single point (20 atoms, 196 k-points, spin-polarised): 28 s on 16 vCPUs (AMD EPYC).", "Together these used 15 vCPU-minutes."]}}